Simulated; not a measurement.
{"material": "IrSn₂ on InAs(110)", "family": "metallic compounds on III–V and II–VI semiconductors", "design": {"semiconductor": "InAs", "face": "(110)", "contact": "IrSn2"}, "name": "IrSn₂ on InAs(110)", "semiconductor": "InAs", "semiconductor_face": "(110)", "contact": "IrSn2", "contact_structure": "relaxed from COD 9009019", "contact_space_group": "Fm-3m", "spin": "none, so any magnetic order is left out", "terminating_element": null, "segregated_element": null, "method": "Periodic cells of alternating semiconductor and contact, each with two interfaces and its own orientation of the contact, which takes the strain. The learned potential PET-MAD chose each cell's endings and arrangement. Our DFT code then relaxed all but the semiconductor's middle in r²SCAN (PAW, 480 eV). A barrier joins r²SCAN's Fermi level to the bulk's HSE06 band edges through the electrostatic potential in that middle, with spin–orbit coupling in the valence edge. It and the interface energy are means of the cell's two interfaces. The interface energy is against the bulk semiconductor and the strained contact, whose strain energy is the learned potential's, at the chemical potentials given, which are in the middle of any range that is left free, and against the pure element for any added atoms. That with no reservoir has each cell at the potentials that favour it least, of those that the two crystals allow. A relaxation has settled once its forces are under 0.12 eV/Å and the next step promises under 0.03 eV, or once they are under 0.35 eV/Å and two steps have gained under 0.03 eV.", "check_against_measurements": {"summary": "This method failed its comparison with measurements on such contacts. Against 47 published barriers of cleanly laid contacts on III–V crystals, nearly all pure metals and two on an antimony-covered face, it was 0.30 eV off (root mean square), and 0.19 eV too low on average. The difference between two contacts on one crystal was 0.22 eV off, which is worse than the 0.17 eV of predicting none, though the difference between two semiconductors under one metal did beat that. These compounds, the ordered alloys and interface energies are unchecked. So these values are this method's, and aren't known to be a real contact's.", "properties": {}}, "notes": ["arsenic's chemical potential is against its layers as r²SCAN relaxed them, which lie much further apart than in grey arsenic", "every interface is clean and at 0 K; the search lets the outer 3 to 4 Å of each crystal mix, which for a reactive metal can take up most or all of the contact, as that may be only 11 Å thick", "the search is short and can miss the lowest arrangement, and the barriers have no image lowering or band bending", "the k-mesh is shifted to leave out the zone's centre, so states at a band's very edge aren't sampled; a negative barrier means that the Fermi level lies in the band, and its size is rough", "VASP supplied the band edges' small steps from the k-mesh to the true extrema, and the spin–orbit shift"], "caution": "Some of these results are doubtful; see the notes after them.", "electron_barrier_eV": -0.31, "hole_barrier_eV": 0.56, "hse06_band_gap_eV": 0.25, "interface_energy_J_per_m2": 0.7, "interface_energy_with_no_reservoir_J_per_m2": 0.79, "values_are": "means over the cells", "cells_without_a_result": 0, "barrier_standard_error_eV": 0.08, "barrier_standard_error_is": "from the 0.14 eV by which such a contact's cells usually scatter", "chemical_potentials_against_the_elements_eV": {"In": -0.39, "As": -0.39, "Ir": -0.57, "Sn": -0.29}, "cells": [{"contact_face": "(100)", "contact_strains_percent": [1.8, -4.1], "area_angstrom2": 79.1, "formula": "As36In38Ir16Sn38", "electron_barrier_eV": -0.33, "hole_barrier_eV": 0.58, "interface_energy_J_per_m2": 0.83, "k_mesh": [4, 2, 1], "largest_force_eV_per_angstrom": 0.083, "relaxation_settled": true, "thickest_mixed_layer_angstrom": 0.1, "contact_atoms": 54, "contact_atoms_over_3.6_angstrom_from_the_semiconductors": 34, "structure_from_the_learned_potential": {"lattice_angstrom": [[0.0, 6.108, 0.0], [-12.957, 0.0, 0.0], [-2.135, 0.01, 41.692]], "species": ["Sn", "Sn", "Sn", "Sn", "Sn", "Sn", "Sn", "Sn", "Ir", "Ir", "Ir", "Ir", "Sn", "Sn", "Sn", "Sn", "Sn", "In", "Sn", "Sn", "As", "In", "As", "In", "As", "In", "In", "In", "As", "In", "As", "As", "As", "As", "As", "In", "In", "In", "In", "As", "In", "As", "In", "As", "In", "As", "In", "As", "In", "As", "In", "As", "In", "As", "In", "As", "In", "As", "In", "As", "In", "As", "In", "As", "In", "As", "In", "As", "In", "As", "In", "As", "In", "As", "In", "In", "In", "As", "As", "As", "As", "As", "In", "As", "In", "In", "In", "As", "In", "As", "In", "As", "Sn", "Sn", "In", "Sn", "Sn", "Sn", "Sn", "Sn", "Ir", "Ir", "Ir", "Ir", "Sn", "Sn", "Sn", "Sn", "Sn", "Sn", "Sn", "Sn", "Ir", "Ir", "Ir", "Ir", "Sn", "Sn", "Sn", "Sn", "Sn", "Sn", "Sn", "Sn", "Ir", "Ir", "Ir", "Ir"], "cartesian_positions_angstrom": [[-4.219, 2.035, -17.688], [-10.642, 2.01, -17.647], [-0.917, 5.09, -17.642], [-7.426, 1.945, -17.607], [-0.954, 2.03, -17.622], [-7.42, 5.007, -17.596], [-4.204, 5.093, -17.616], [-10.634, 5.033, -17.538], [-2.595, 3.57, -16.038], [-12.26, 0.535, -16.015], [-5.797, 0.463, -15.946], [-8.971, 3.456, -15.926], [-3.542, 1.426, -14.754], [-1.293, 5.462, -14.552], [-7.683, 5.322, -14.446], [-6.79, 2.448, -14.406], [-10.565, 1.957, -14.411], [-0.6, 2.528, -14.399], [-10.914, 4.944, -14.35], [-4.588, 4.53, -14.355], [-2.107, 1.677, -12.026], [-4.296, 6.102, -11.899], [-6.49, 1.579, -11.846], [-0.12, 5.957, -11.856], [-10.803, 1.359, -11.822], [-8.566, 6.044, -11.762], [-10.806, 3.037, -9.748], [-2.18, 3.043, -9.749], [-4.283, 4.634, -9.703], [-6.424, 3.1, -9.692], [-0.01, 4.532, -9.68], [-8.63, 4.518, -9.661], [-6.466, 1.529, -7.569], [-2.157, 1.537, -7.579], [-10.798, 1.526, -7.575], [-8.637, 6.124, -7.535], [-0.003, 6.12, -7.538], [-4.306, 0.019, -7.521], [-10.797, 3.054, -5.399], [0.0, 4.581, -5.399], [-6.478, 3.054, -5.399], [-8.638, 4.581, -5.399], [-2.16, 3.054, -5.399], [-4.319, 4.581, -5.399], [-8.638, 0.0, -3.239], [-10.797, 1.527, -3.239], [-4.319, 0.0, -3.239], [-6.478, 1.527, -3.239], [0.0, 0.0, -3.239], [-2.16, 1.527, -3.239], [-6.478, 3.054, -1.08], [-8.638, 4.581, -1.08], [-2.16, 3.054, -1.08], [-4.319, 4.581, -1.08], [-10.797, 3.054, -1.08], [0.0, 4.581, -1.08], [-4.319, 0.0, 1.08], [-6.478, 1.527, 1.08], [0.0, 0.0, 1.08], [-2.16, 1.527, 1.08], [-8.638, 0.0, 1.08], [-10.797, 1.527, 1.08], [-2.16, 3.054, 3.239], [-4.319, 4.581, 3.239], [-10.797, 3.054, 3.239], [0.0, 4.581, 3.239], [-6.478, 3.054, 3.239], [-8.638, 4.581, 3.239], [0.0, 0.0, 5.399], [-2.16, 1.527, 5.399], [-8.638, 0.0, 5.399], [-10.797, 1.527, 5.399], [-4.319, 0.0, 5.399], [-6.478, 1.527, 5.399], [-6.474, 3.076, 7.519], [-2.169, 3.07, 7.535], [-10.802, 3.072, 7.535], [-4.324, 4.593, 7.58], [-8.632, 4.587, 7.572], [-0.007, 4.582, 7.576], [-10.798, 1.469, 9.664], [-2.182, 1.485, 9.679], [-8.594, 0.049, 9.696], [-6.455, 1.585, 9.701], [-4.352, 6.105, 9.746], [-0.018, 6.101, 9.744], [-10.748, 2.993, 11.766], [-0.02, 4.424, 11.816], [-2.295, 2.916, 11.849], [-8.666, 4.633, 11.848], [-6.47, 3.058, 11.889], [-4.286, 4.743, 12.026], [-6.728, 1.484, 14.343], [-0.087, 1.895, 14.342], [-2.74, 5.58, 14.393], [-12.702, 5.007, 14.406], [-8.932, 5.512, 14.406], [-9.825, 2.281, 14.445], [-3.431, 2.408, 14.542], [-5.677, 4.481, 14.744], [-11.11, 0.404, 15.919], [-7.935, 3.524, 15.94], [-1.441, 3.591, 16.01], [-4.737, 0.523, 16.033], [-12.771, 1.986, 17.53], [-6.342, 2.047, 17.608], [-9.56, 1.958, 17.591], [-3.09, 5.091, 17.614], [-9.562, 5.004, 17.601], [-3.057, 2.041, 17.635], [-12.782, 5.07, 17.64], [-6.358, 5.095, 17.679], [-4.7, 3.558, 19.232], [-1.438, 0.514, 19.218], [-11.184, 3.487, 19.196], [-7.97, 0.482, 19.235], [-12.787, 5.058, 20.836], [-9.581, 1.987, 20.858], [-6.33, 5.071, 20.864], [-3.067, 2.037, 20.854], [-3.069, 5.09, 20.831], [-12.789, 2.003, 20.848], [-9.583, 5.041, 20.828], [-6.332, 2.017, 20.819], [-4.699, 0.505, 22.452], [-1.436, 3.571, 22.468], [-11.183, 0.437, 22.489], [-7.968, 3.539, 22.452]]}, "structure_relaxed_in_r2scan": {"lattice_angstrom": [[0.0, 6.108, 0.0], [-12.957, 0.0, 0.0], [-2.165, -0.002, 41.691]], "species": ["Sn", "Sn", "Sn", "Sn", "Sn", "Sn", "Sn", "Sn", "Ir", "Ir", "Ir", "Ir", "Sn", "Sn", "Sn", "Sn", "Sn", "In", "Sn", "Sn", "As", "In", "As", "In", "As", "In", "In", "In", "As", "In", "As", "As", "As", "As", "As", "In", "In", "In", "In", "As", "In", "As", "In", "As", "In", "As", "In", "As", "In", "As", "In", "As", "In", "As", "In", "As", "In", "As", "In", "As", "In", "As", "In", "As", "In", "As", "In", "As", "In", "As", "In", "As", "In", "As", "In", "In", "In", "As", "As", "As", "As", "As", "In", "As", "In", "In", "In", "As", "In", "As", "In", "As", "Sn", "Sn", "In", "Sn", "Sn", "Sn", "Sn", "Sn", "Ir", "Ir", "Ir", "Ir", "Sn", "Sn", "Sn", "Sn", "Sn", "Sn", "Sn", "Sn", "Ir", "Ir", "Ir", "Ir", "Sn", "Sn", "Sn", "Sn", "Sn", "Sn", "Sn", "Sn", "Ir", "Ir", "Ir", "Ir"], "cartesian_positions_angstrom": [[-4.16, 2.05, -17.691], [-10.59, 2.016, -17.651], [-0.863, 5.091, -17.657], [-7.36, 1.981, -17.618], [-0.895, 2.025, -17.638], [-7.363, 5.046, -17.59], [-4.137, 5.105, -17.624], [-10.567, 5.046, -17.59], [-2.527, 3.578, -16.051], [-12.188, 0.521, -16.016], [-5.726, 0.505, -15.949], [-8.925, 3.452, -15.922], [-3.444, 1.446, -14.775], [-1.206, 5.421, -14.536], [-7.722, 5.412, -14.49], [-6.734, 2.499, -14.444], [-10.264, 1.653, -14.512], [-0.452, 2.496, -14.503], [-10.932, 4.724, -14.476], [-4.517, 4.606, -14.407], [-2.196, 1.752, -12.017], [-4.296, 6.078, -11.892], [-6.496, 1.585, -11.862], [-0.244, 5.996, -11.867], [-10.854, 1.314, -11.888], [-8.568, 6.045, -11.753], [-10.839, 3.0, -9.816], [-2.212, 3.081, -9.737], [-4.336, 4.646, -9.67], [-6.452, 3.082, -9.702], [-0.022, 4.551, -9.69], [-8.664, 4.495, -9.66], [-6.499, 1.527, -7.56], [-2.168, 1.543, -7.571], [-10.817, 1.542, -7.586], [-8.67, 6.112, -7.555], [-0.009, 6.118, -7.553], [-4.327, 0.038, -7.516], [-10.797, 3.054, -5.399], [0.0, 4.581, -5.399], [-6.478, 3.054, -5.399], [-8.638, 4.581, -5.399], [-2.16, 3.054, -5.399], [-4.319, 4.581, -5.399], [-8.638, 0.0, -3.239], [-10.797, 1.527, -3.239], [-4.319, 0.0, -3.239], [-6.478, 1.527, -3.239], [0.0, 0.0, -3.239], [-2.16, 1.527, -3.239], [-6.478, 3.054, -1.08], [-8.638, 4.581, -1.08], [-2.16, 3.054, -1.08], [-4.319, 4.581, -1.08], [-10.797, 3.054, -1.08], [0.0, 4.581, -1.08], [-4.319, 0.0, 1.08], [-6.478, 1.527, 1.08], [0.0, 0.0, 1.08], [-2.16, 1.527, 1.08], [-8.638, 0.0, 1.08], [-10.797, 1.527, 1.08], [-2.16, 3.054, 3.239], [-4.319, 4.581, 3.239], [-10.797, 3.054, 3.239], [0.0, 4.581, 3.239], [-6.478, 3.054, 3.239], [-8.638, 4.581, 3.239], [0.0, 0.0, 5.399], [-2.16, 1.527, 5.399], [-8.638, 0.0, 5.399], [-10.797, 1.527, 5.399], [-4.319, 0.0, 5.399], [-6.478, 1.527, 5.399], [-6.488, 3.092, 7.516], [-2.171, 3.064, 7.552], [-10.831, 3.058, 7.555], [-4.329, 4.597, 7.571], [-8.661, 4.581, 7.559], [-0.022, 4.596, 7.586], [-10.828, 1.441, 9.661], [-2.188, 1.498, 9.69], [-8.617, 0.026, 9.703], [-6.502, 1.59, 9.668], [-4.377, 6.135, 9.737], [-0.047, 6.058, 9.813], [-10.738, 2.992, 11.754], [-0.064, 4.373, 11.886], [-2.408, 2.943, 11.867], [-8.662, 4.635, 11.862], [-6.461, 3.021, 11.889], [-4.363, 4.804, 12.017], [-6.675, 1.551, 14.405], [-0.129, 1.674, 14.464], [-2.608, 5.554, 14.507], [-12.427, 4.711, 14.509], [-8.892, 5.553, 14.442], [-9.88, 2.356, 14.491], [-3.366, 2.368, 14.536], [-5.599, 4.498, 14.772], [-11.084, 0.397, 15.921], [-7.883, 3.56, 15.947], [-1.39, 3.574, 16.015], [-4.686, 0.522, 16.049], [-12.728, 1.99, 17.586], [-6.298, 2.049, 17.622], [-9.523, 1.991, 17.588], [-3.055, 5.076, 17.637], [-9.52, 5.033, 17.616], [-3.024, 2.035, 17.656], [-12.75, 5.069, 17.65], [-6.32, 5.104, 17.689], [-4.68, 3.563, 19.238], [-1.413, 0.491, 19.22], [-11.14, 3.512, 19.204], [-7.937, 0.505, 19.226], [-12.762, 5.057, 20.848], [-9.542, 2.009, 20.854], [-6.304, 5.084, 20.858], [-3.047, 2.03, 20.846], [-3.047, 5.085, 20.843], [-12.762, 2.004, 20.839], [-9.542, 5.064, 20.834], [-6.304, 2.03, 20.831], [-4.681, 0.508, 22.45], [-1.415, 3.545, 22.468], [-11.143, 0.458, 22.484], [-7.94, 3.559, 22.462]]}}, {"contact_face": "(110)", "contact_strains_percent": [-4.1, -4.1], "area_angstrom2": 52.8, "formula": "As24In24Ir12Sn24", "electron_barrier_eV": -0.2, "hole_barrier_eV": 0.45, "interface_energy_J_per_m2": 0.61, "k_mesh": [4, 4, 1], "largest_force_eV_per_angstrom": 0.069, "relaxation_settled": true, "thickest_mixed_layer_angstrom": 0.0, "contact_atoms": 36, "contact_atoms_over_3.6_angstrom_from_the_semiconductors": 24, "structure_from_the_learned_potential": {"lattice_angstrom": [[4.319, 6.108, 0.0], [-4.319, 6.108, 0.0], [-0.028, 0.013, 40.441]], "species": ["Sn", "Sn", "Sn", "Sn", "Ir", "Ir", "Sn", "Sn", "Ir", "Ir", "Sn", "Sn", "In", "In", "As", "As", "As", "As", "In", "In", "As", "As", "In", "In", "In", "As", "In", "As", "In", "As", "In", "As", "In", "As", "In", "As", "In", "As", "In", "As", "In", "As", "In", "As", "In", "As", "In", "As", "In", "In", "As", "As", "In", "In", "As", "As", "As", "As", "In", "In", "Sn", "Sn", "Ir", "Ir", "Sn", "Sn", "Ir", "Ir", "Sn", "Sn", "Sn", "Sn", "Sn", "Sn", "Sn", "Sn", "Ir", "Ir", "Sn", "Sn", "Sn", "Sn", "Ir", "Ir"], "cartesian_positions_angstrom": [[0.015, 0.107, -16.762], [0.015, 6.214, -16.762], [0.016, 9.368, -16.634], [0.016, 3.26, -16.634], [2.174, 7.804, -16.655], [-2.144, 7.804, -16.655], [2.173, 6.236, -14.5], [-2.146, 6.236, -14.5], [0.014, 4.745, -14.406], [0.014, 10.853, -14.406], [-2.144, 3.157, -14.034], [2.175, 3.157, -14.034], [0.01, 5.938, -11.979], [0.01, 12.046, -11.98], [2.171, 7.586, -11.832], [-2.149, 7.586, -11.832], [0.009, 4.587, -9.717], [0.009, 10.695, -9.716], [2.168, 3.079, -9.686], [-2.151, 3.08, -9.685], [2.163, 7.626, -7.558], [-2.155, 7.626, -7.558], [0.003, 12.217, -7.55], [0.003, 6.108, -7.55], [-2.16, 9.162, -5.399], [0.0, 10.689, -5.399], [-2.16, 3.054, -5.399], [0.0, 4.581, -5.399], [-4.319, 6.108, -3.239], [-2.16, 7.635, -3.239], [0.0, 6.108, -3.239], [2.16, 7.635, -3.239], [2.16, 3.054, -1.08], [0.0, 10.689, -1.08], [-2.16, 3.054, -1.08], [0.0, 4.581, -1.08], [-4.319, 6.108, 1.08], [-2.16, 7.635, 1.08], [0.0, 6.108, 1.08], [2.16, 7.635, 1.08], [-2.16, 9.162, 3.239], [0.0, 10.689, 3.239], [-2.16, 3.054, 3.239], [0.0, 4.581, 3.239], [-4.319, 6.108, 5.399], [-2.16, 7.635, 5.399], [0.0, 6.108, 5.399], [2.16, 7.635, 5.399], [-2.166, 9.167, 7.546], [2.154, 9.167, 7.547], [-0.005, 10.684, 7.559], [-0.005, 4.576, 7.559], [-0.005, 0.034, 9.683], [-0.005, 6.142, 9.683], [-2.164, 7.648, 9.714], [2.155, 7.648, 9.714], [-0.008, 10.645, 11.824], [-0.008, 4.537, 11.825], [2.151, 8.993, 11.978], [-2.168, 8.993, 11.978], [-0.002, 0.111, 14.022], [-0.002, 6.218, 14.022], [2.157, 7.807, 14.406], [-2.162, 7.807, 14.406], [-0.004, 9.298, 14.5], [-0.004, 3.19, 14.5], [-0.007, 10.865, 16.657], [-0.007, 4.756, 16.657], [-2.166, 6.319, 16.631], [2.153, 6.319, 16.631], [2.153, 3.166, 16.759], [-2.166, 3.166, 16.759], [-0.009, 6.225, 18.996], [-0.009, 0.118, 18.996], [-0.008, 9.388, 19.065], [-0.008, 3.28, 19.066], [2.15, 7.808, 19.06], [-2.169, 7.808, 19.06], [-2.171, 3.173, 21.44], [2.148, 3.173, 21.44], [-2.17, 6.336, 21.375], [2.149, 6.336, 21.375], [-0.012, 4.756, 21.381], [-0.012, 10.864, 21.381]]}, "structure_relaxed_in_r2scan": {"lattice_angstrom": [[4.319, 6.108, 0.0], [-4.319, 6.108, 0.0], [-0.022, -0.018, 40.538]], "species": ["Sn", "Sn", "Sn", "Sn", "Ir", "Ir", "Sn", "Sn", "Ir", "Ir", "Sn", "Sn", "In", "In", "As", "As", "As", "As", "In", "In", "As", "As", "In", "In", "In", "As", "In", "As", "In", "As", "In", "As", "In", "As", "In", "As", "In", "As", "In", "As", "In", "As", "In", "As", "In", "As", "In", "As", "In", "In", "As", "As", "In", "In", "As", "As", "As", "As", "In", "In", "Sn", "Sn", "Ir", "Ir", "Sn", "Sn", "Ir", "Ir", "Sn", "Sn", "Sn", "Sn", "Sn", "Sn", "Sn", "Sn", "Ir", "Ir", "Sn", "Sn", "Sn", "Sn", "Ir", "Ir"], "cartesian_positions_angstrom": [[0.013, 0.085, -16.787], [0.013, 6.193, -16.787], [0.013, 9.367, -16.65], [0.013, 3.259, -16.65], [2.172, 7.806, -16.745], [-2.146, 7.806, -16.745], [2.172, 6.261, -14.548], [-2.147, 6.261, -14.548], [0.013, 4.75, -14.411], [0.013, 10.858, -14.411], [-2.147, 3.16, -14.038], [2.172, 3.16, -14.038], [0.01, 5.925, -11.987], [0.01, 12.032, -11.987], [2.17, 7.602, -11.82], [-2.149, 7.602, -11.82], [0.007, 4.582, -9.698], [0.007, 10.69, -9.698], [2.166, 3.072, -9.68], [-2.153, 3.072, -9.68], [2.163, 7.629, -7.546], [-2.156, 7.629, -7.546], [0.004, 12.213, -7.554], [0.004, 6.105, -7.554], [-2.16, 9.162, -5.399], [0.0, 10.689, -5.399], [-2.16, 3.054, -5.399], [0.0, 4.581, -5.399], [-4.319, 6.108, -3.239], [-2.16, 7.635, -3.239], [0.0, 6.108, -3.239], [2.16, 7.635, -3.239], [2.16, 3.054, -1.08], [0.0, 10.689, -1.08], [-2.16, 3.054, -1.08], [0.0, 4.581, -1.08], [-4.319, 6.108, 1.08], [-2.16, 7.635, 1.08], [0.0, 6.108, 1.08], [2.16, 7.635, 1.08], [-2.16, 9.162, 3.239], [0.0, 10.689, 3.239], [-2.16, 3.054, 3.239], [0.0, 4.581, 3.239], [-4.319, 6.108, 5.399], [-2.16, 7.635, 5.399], [0.0, 6.108, 5.399], [2.16, 7.635, 5.399], [-2.163, 9.163, 7.549], [2.156, 9.163, 7.549], [-0.003, 10.684, 7.544], [-0.003, 4.576, 7.544], [-0.004, 0.024, 9.673], [-0.004, 6.132, 9.673], [-2.164, 7.639, 9.689], [2.155, 7.639, 9.689], [-0.008, 10.66, 11.808], [-0.008, 4.552, 11.808], [2.152, 8.984, 11.974], [-2.167, 8.984, 11.974], [-0.007, 0.104, 14.029], [-0.007, 6.212, 14.029], [2.152, 7.804, 14.394], [-2.167, 7.804, 14.394], [-0.007, 9.312, 14.527], [-0.007, 3.204, 14.527], [-0.006, 10.856, 16.72], [-0.006, 4.748, 16.72], [-2.166, 6.309, 16.629], [2.153, 6.309, 16.629], [2.153, 3.136, 16.767], [-2.166, 3.136, 16.767], [-0.008, 6.234, 19.025], [-0.008, 0.126, 19.025], [-0.008, 9.408, 19.082], [-0.008, 3.3, 19.082], [2.152, 7.825, 19.117], [-2.167, 7.825, 19.117], [-2.168, 3.177, 21.488], [2.151, 3.177, 21.488], [-2.168, 6.351, 21.425], [2.151, 6.351, 21.425], [-0.008, 4.767, 21.392], [-0.008, 10.875, 21.392]]}}, {"contact_face": "(110)", "contact_strains_percent": [-4.1, -4.1], "area_angstrom2": 79.1, "formula": "As42In42Ir18Sn36", "electron_barrier_eV": -0.42, "hole_barrier_eV": 0.66, "interface_energy_J_per_m2": 0.67, "k_mesh": [4, 4, 1], "largest_force_eV_per_angstrom": 0.064, "relaxation_settled": true, "thickest_mixed_layer_angstrom": 0.0, "contact_atoms": 54, "contact_atoms_over_3.6_angstrom_from_the_semiconductors": 36, "structure_from_the_learned_potential": {"lattice_angstrom": [[4.319, 6.108, 0.0], [-8.638, 6.108, 0.0], [4.297, 0.02, 44.67]], "species": ["Sn", "Sn", "Sn", "Sn", "Ir", "Sn", "Sn", "Ir", "Ir", "Ir", "Sn", "Sn", "Ir", "Ir", "Sn", "Sn", "Sn", "Sn", "As", "As", "In", "As", "In", "In", "As", "In", "In", "In", "As", "As", "As", "As", "As", "In", "In", "In", "In", "As", "In", "As", "In", "As", "In", "As", "In", "As", "In", "As", "In", "As", "In", "As", "In", "As", "In", "As", "In", "As", "In", "As", "In", "As", "In", "As", "In", "As", "In", "As", "In", "As", "In", "As", "In", "As", "In", "As", "In", "As", "As", "In", "As", "In", "As", "In", "In", "In", "In", "As", "As", "As", "As", "As", "In", "In", "In", "As", "In", "In", "As", "In", "As", "As", "Sn", "Sn", "Sn", "Sn", "Ir", "Ir", "Sn", "Sn", "Ir", "Ir", "Ir", "Sn", "Sn", "Ir", "Sn", "Sn", "Sn", "Sn", "Sn", "Sn", "Sn", "Sn", "Sn", "Sn", "Ir", "Ir", "Ir", "Sn", "Sn", "Sn", "Sn", "Sn", "Sn", "Ir", "Ir", "Ir"], "cartesian_positions_angstrom": [[-0.953, 2.129, -18.865], [0.573, 7.276, -18.865], [-2.455, 6.203, -18.797], [-5.212, 5.197, -18.795], [-1.693, 8.746, -18.9], [-3.873, 10.28, -18.722], [2.018, 3.167, -18.698], [-7.399, 6.716, -18.812], [-0.172, 4.72, -18.76], [-2.338, 1.711, -16.544], [-1.618, 4.264, -16.559], [-0.314, 9.141, -16.561], [-3.881, 5.614, -16.435], [-5.232, 9.801, -16.387], [-3.051, 8.158, -16.435], [1.226, 5.302, -16.388], [-6.032, 7.172, -16.374], [-0.133, 0.271, -16.271], [-4.195, 10.716, -14.138], [-4.017, 4.758, -14.058], [2.134, 3.018, -14.032], [-0.101, 4.44, -14.024], [-2.262, 2.624, -14.014], [-1.9, 9.393, -13.858], [-6.487, 7.607, -11.908], [-0.06, 6.041, -11.892], [4.282, 6.094, -11.863], [-4.258, 6.206, -11.866], [-2.094, 7.708, -11.859], [2.107, 7.53, -11.737], [-4.305, 10.652, -9.731], [-4.292, 4.636, -9.73], [-0.014, 4.544, -9.724], [2.154, 3.038, -9.724], [-2.106, 9.195, -9.673], [-2.182, 3.061, -9.647], [-4.316, 12.202, -7.562], [-6.482, 7.63, -7.567], [-0.004, 6.091, -7.557], [-2.144, 7.637, -7.553], [-4.312, 6.126, -7.539], [2.155, 7.607, -7.538], [-2.16, 9.162, -5.399], [-4.319, 4.581, -5.399], [-6.478, 9.162, -5.399], [-4.319, 10.689, -5.399], [-2.16, 3.054, -5.399], [0.0, 4.581, -5.399], [-4.319, 6.108, -3.239], [-2.16, 7.635, -3.239], [-8.638, 6.108, -3.239], [-6.478, 7.635, -3.239], [0.0, 6.108, -3.239], [-2.16, 1.527, -3.239], [-2.16, 9.162, -1.08], [-4.319, 4.581, -1.08], [-6.478, 9.162, -1.08], [-4.319, 10.689, -1.08], [-2.16, 3.054, -1.08], [0.0, 4.581, -1.08], [-4.319, 6.108, 1.08], [-2.16, 7.635, 1.08], [-8.638, 6.108, 1.08], [-6.478, 7.635, 1.08], [0.0, 6.108, 1.08], [-2.16, 1.527, 1.08], [-2.16, 9.162, 3.239], [-4.319, 4.581, 3.239], [-6.478, 9.162, 3.239], [-4.319, 10.689, 3.239], [-2.16, 3.054, 3.239], [0.0, 4.581, 3.239], [-4.319, 6.108, 5.399], [-2.16, 7.635, 5.399], [-8.638, 6.108, 5.399], [-6.478, 7.635, 5.399], [0.0, 6.108, 5.399], [-2.16, 1.527, 5.399], [-4.332, 10.663, 7.539], [-2.162, 3.074, 7.537], [0.006, 4.584, 7.554], [-6.492, 9.146, 7.556], [-4.332, 4.577, 7.568], [-2.166, 9.149, 7.562], [4.28, 6.118, 9.646], [0.038, 6.144, 9.671], [-4.341, 6.097, 9.722], [-6.51, 7.603, 9.725], [-2.148, 1.586, 9.73], [-2.161, 7.602, 9.736], [-4.394, 10.59, 11.74], [0.046, 4.657, 11.857], [-2.122, 3.16, 11.862], [-2.218, 9.156, 11.864], [2.079, 2.991, 11.893], [-4.352, 4.559, 11.908], [0.24, 6.36, 13.838], [-4.453, 11.791, 14.014], [-6.606, 7.492, 14.02], [-4.366, 6.081, 14.027], [-1.876, 1.722, 14.057], [-2.064, 7.659, 14.134], [-2.32, 9.447, 16.27], [-3.901, 4.128, 16.37], [-5.279, 8.368, 16.38], [-0.918, 5.117, 16.426], [-3.098, 6.759, 16.385], [-1.749, 2.57, 16.435], [1.815, 6.096, 16.555], [0.514, 1.222, 16.559], [-4.526, 10.886, 16.542], [-6.675, 7.788, 18.758], [-0.941, 9.786, 18.814], [-4.483, 6.237, 18.694], [-1.739, 7.244, 18.717], [0.44, 5.706, 18.901], [1.243, 8.265, 18.792], [-0.321, 3.165, 18.792], [2.707, 4.236, 18.861], [-3.136, 11.303, 18.862], [0.54, 1.172, 21.125], [-0.932, 5.237, 21.193], [-2.34, 9.287, 21.175], [-5.316, 8.254, 21.127], [1.871, 6.208, 21.195], [-3.901, 4.181, 21.154], [-1.689, 2.664, 21.131], [-3.13, 6.735, 21.095], [-4.537, 10.823, 21.211], [1.229, 8.292, 23.475], [-4.499, 6.234, 23.492], [2.698, 4.227, 23.54], [-0.288, 3.155, 23.472], [-1.742, 7.237, 23.514], [-3.155, 11.309, 23.539], [-0.97, 9.79, 23.574], [-6.696, 7.77, 23.457], [0.47, 5.72, 23.539]]}, "structure_relaxed_in_r2scan": {"lattice_angstrom": [[4.319, 6.108, 0.0], [-8.638, 6.108, 0.0], [4.301, 0.008, 44.686]], "species": ["Sn", "Sn", "Sn", "Sn", "Ir", "Sn", "Sn", "Ir", "Ir", "Ir", "Sn", "Sn", "Ir", "Ir", "Sn", "Sn", "Sn", "Sn", "As", "As", "In", "As", "In", "In", "As", "In", "In", "In", "As", "As", "As", "As", "As", "In", "In", "In", "In", "As", "In", "As", "In", "As", "In", "As", "In", "As", "In", "As", "In", "As", "In", "As", "In", "As", "In", "As", "In", "As", "In", "As", "In", "As", "In", "As", "In", "As", "In", "As", "In", "As", "In", "As", "In", "As", "In", "As", "In", "As", "As", "In", "As", "In", "As", "In", "In", "In", "In", "As", "As", "As", "As", "As", "In", "In", "In", "As", "In", "In", "As", "In", "As", "As", "Sn", "Sn", "Sn", "Sn", "Ir", "Ir", "Sn", "Sn", "Ir", "Ir", "Ir", "Sn", "Sn", "Ir", "Sn", "Sn", "Sn", "Sn", "Sn", "Sn", "Sn", "Sn", "Sn", "Sn", "Ir", "Ir", "Ir", "Sn", "Sn", "Sn", "Sn", "Sn", "Sn", "Ir", "Ir", "Ir"], "cartesian_positions_angstrom": [[-0.952, 2.132, -18.852], [0.576, 7.279, -18.855], [-2.459, 6.201, -18.798], [-5.209, 5.202, -18.804], [-1.693, 8.73, -18.859], [-3.866, 10.276, -18.723], [2.012, 3.191, -18.71], [-7.399, 6.724, -18.767], [-0.179, 4.732, -18.776], [-2.347, 1.719, -16.537], [-1.616, 4.275, -16.566], [-0.29, 9.158, -16.566], [-3.869, 5.634, -16.42], [-5.237, 9.797, -16.366], [-3.048, 8.18, -16.422], [1.225, 5.301, -16.405], [-6.013, 7.172, -16.395], [-0.163, 0.283, -16.315], [-4.166, 10.745, -14.159], [-3.981, 4.779, -14.048], [2.134, 3.043, -14.025], [-0.105, 4.454, -14.012], [-2.272, 2.621, -14.016], [-1.872, 9.411, -13.877], [-6.48, 7.614, -11.887], [-0.056, 6.051, -11.899], [4.279, 6.092, -11.891], [-4.253, 6.208, -11.88], [-2.095, 7.721, -11.852], [2.114, 7.536, -11.714], [-4.298, 10.663, -9.733], [-4.29, 4.643, -9.726], [-0.014, 4.558, -9.712], [2.157, 3.05, -9.727], [-2.1, 9.192, -9.679], [-2.178, 3.065, -9.651], [-4.316, 12.204, -7.574], [-6.479, 7.638, -7.563], [-0.002, 6.095, -7.562], [-2.145, 7.641, -7.544], [-4.311, 6.123, -7.549], [2.158, 7.617, -7.531], [-2.16, 9.162, -5.399], [-4.319, 4.581, -5.399], [-6.478, 9.162, -5.399], [-4.319, 10.689, -5.399], [-2.16, 3.054, -5.399], [0.0, 4.581, -5.399], [-4.319, 6.108, -3.239], [-2.16, 7.635, -3.239], [-8.638, 6.108, -3.239], [-6.478, 7.635, -3.239], [0.0, 6.108, -3.239], [-2.16, 1.527, -3.239], [-2.16, 9.162, -1.08], [-4.319, 4.581, -1.08], [-6.478, 9.162, -1.08], [-4.319, 10.689, -1.08], [-2.16, 3.054, -1.08], [0.0, 4.581, -1.08], [-4.319, 6.108, 1.08], [-2.16, 7.635, 1.08], [-8.638, 6.108, 1.08], [-6.478, 7.635, 1.08], [0.0, 6.108, 1.08], [-2.16, 1.527, 1.08], [-2.16, 9.162, 3.239], [-4.319, 4.581, 3.239], [-6.478, 9.162, 3.239], [-4.319, 10.689, 3.239], [-2.16, 3.054, 3.239], [0.0, 4.581, 3.239], [-4.319, 6.108, 5.399], [-2.16, 7.635, 5.399], [-8.638, 6.108, 5.399], [-6.478, 7.635, 5.399], [0.0, 6.108, 5.399], [-2.16, 1.527, 5.399], [-4.327, 10.671, 7.532], [-2.158, 3.068, 7.551], [0.008, 4.589, 7.546], [-6.487, 9.148, 7.565], [-4.326, 4.585, 7.565], [-2.163, 9.148, 7.577], [4.29, 6.117, 9.658], [0.048, 6.137, 9.685], [-4.332, 6.103, 9.734], [-6.502, 7.612, 9.717], [-2.14, 1.588, 9.73], [-2.149, 7.611, 9.74], [-4.379, 10.589, 11.724], [0.052, 4.67, 11.862], [-2.106, 3.154, 11.885], [-2.214, 9.144, 11.903], [2.089, 2.996, 11.906], [-4.334, 4.56, 11.897], [0.273, 6.358, 13.891], [-4.451, 11.784, 14.028], [-6.602, 7.509, 14.02], [-4.362, 6.095, 14.037], [-1.837, 1.729, 14.057], [-2.023, 7.691, 14.174], [-2.341, 9.448, 16.328], [-3.872, 4.118, 16.408], [-5.273, 8.357, 16.416], [-0.909, 5.128, 16.434], [-3.097, 6.745, 16.378], [-1.728, 2.581, 16.431], [1.85, 6.107, 16.577], [0.526, 1.223, 16.578], [-4.526, 10.883, 16.548], [-6.676, 7.79, 18.788], [-0.94, 9.782, 18.781], [-4.486, 6.248, 18.72], [-1.725, 7.226, 18.734], [0.448, 5.68, 18.869], [1.25, 8.26, 18.815], [-0.318, 3.152, 18.808], [2.717, 4.229, 18.866], [-3.131, 11.298, 18.863], [0.543, 1.179, 21.146], [-0.919, 5.236, 21.196], [-2.33, 9.279, 21.176], [-5.302, 8.25, 21.158], [1.886, 6.198, 21.184], [-3.893, 4.179, 21.142], [-1.685, 2.666, 21.171], [-3.117, 6.728, 21.117], [-4.523, 10.82, 21.22], [1.241, 8.291, 23.5], [-4.489, 6.226, 23.521], [2.704, 4.234, 23.55], [-0.273, 3.145, 23.51], [-1.734, 7.233, 23.554], [-3.142, 11.304, 23.539], [-0.957, 9.783, 23.579], [-6.682, 7.768, 23.478], [0.475, 5.721, 23.525]]}}], "notes_on_the_results": {"notes": ["at electron barriers under 0.11 eV the Fermi level is inside r²SCAN's own conduction band, whose electrons may hold the barrier up", "the search could add or remove atoms at the chemical potentials given, as if from a reservoir, and the interface energy includes what that gained; had the two crystals been their only source, with pure elements left over, the same cells would give 0.79 J/m², or less if those elements reacted in turn"]}, "run_times": ["structure search with the learned potential PET-MAD, 3 runs (84 to 138 atoms): 456 to 613 s each on 16 vCPUs (AMD EPYC).", "r²SCAN relaxation in our DFT code, 3 runs (84 to 138 atoms): 61 to 466 s each on 16 vCPUs (AMD EPYC, Intel Xeon).", "r²SCAN single point in our DFT code (128 atoms): 991 s on 16 vCPUs (Intel Xeon).", "r²SCAN single point in our DFT code (84 atoms): 75 s on 16 vCPUs (AMD EPYC).", "r²SCAN single point in our DFT code (138 atoms): 169 s on 60 vCPUs (AMD EPYC)."]}